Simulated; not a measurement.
{"formula": "TlRuTeO6", "space_group": "P312", "property": "relaxed structure and formation energy", "method": {"name": "r²SCAN", "program": "our DFT code", "known_error": "On oxides and halides in our tests, it missed measured formation enthalpies by 0.07 eV per atom and volumes by 1% on average. Its competing phases and elements may have used any of our builds. Put on one zero, their energies agreed within 0.13 meV per atom in nine of ten, but about one magnetic run in fifty ended in another state."}, "notes": ["The values with spin–orbit coupling rest on a further run, with no atom moved and the spins started along c. All the others leave it out. In our tests on six compounds, our DFT code and VASP differed by 0.01 eV per atom on average in the coupling's effect on the formation energy.", "The hull is built from a list of measured and predicted phases of these elements, in the same method. Most of those were relaxed by a learned potential and then loosely by DFT, which in a few left the potential's cell as it was.", "In our tests the cohesive energies of 22 transition metals missed by 0.4 eV per atom on average, and a compound carries its elements' errors in proportion.", "Without spin–orbit coupling, which lowers free atoms of Tl, Pb, Bi and Po, the cohesive energy is too high.", "The formation energy is relative to hcp Tl, hcp Ru, trigonal Te and O₂ molecules.", "Our list of phases has no other structure of this formula, so none was compared.", "Its gap is called direct or indirect in the zone of the magnetic cell, which is twice as large as the crystal's primitive cell and folds its bands.", "The magnetic orders were compared without spin–orbit coupling, which is strong on Ru, and can change which is lowest.", "r²SCAN can choose the wrong magnetic order, or give one to a crystal that really has none."], "caution": "Some of these results are doubtful; see the notes after them.", "structure": {"cell": {"a": 5.202, "c": 6.176}, "sites": [["Tl", "1a", 0, 0, 0], ["Ru", "1d", "1/3", "2/3", 0.5], ["Te", "1f", "2/3", "1/3", 0.5], ["O", "6l", -0.0015, 0.3789, 0.6748]], "relaxed_in": "r²SCAN", "before_relaxation": {"source": "a calculated one from the Alexandria database", "space_group": "P312", "cell": {"a": 5.3, "c": 6.027}, "sites": [["Tl", "1a", 0, 0, 0], ["Ru", "1d", "1/3", "2/3", 0.5], ["Te", "1f", "2/3", "1/3", 0.5], ["O", "6l", 0.0007, 0.3864, 0.6842]]}}, "values": {"formation_energy_eV_per_atom": -1.029, "energy_above_hull_meV_per_atom": 24, "cohesive_energy_eV_per_atom": 4.11, "band_gap_eV": 0.73, "gap_is_direct": false, "least_direct_gap_eV": 0.74, "density_g_per_cm3": 6.07, "volume_Å3_per_atom": 16.08, "magnetic_order": "antiferromagnetic", "kind_of_order_is_decided_in_this_method": false, "net_moment_μB_per_formula_unit": 0.0, "formation_energy_with_spin_orbit_eV_per_atom": -1.0, "band_gap_with_spin_orbit_eV": 0.72, "dimensions_of_bonding": 3, "is_polar": false, "nearest_neighbours_Å": {"Te–O": 1.95, "Ru–O": 1.96, "Tl–O": 2.82}, "neighbours": {"Tl": "6 O at 2.82 Å", "Ru": "6 O at 1.96 Å [RuO₆ octahedron, angles 79 to 97°]", "Te": "6 O at 1.95 Å [TeO₆ octahedron, angles 80 to 97°]", "O": "1 Te at 1.95 Å, 1 Ru at 1.96 Å (Te–O–Ru 101°) and 1 Tl at 2.82 Å"}, "lowest_mixture_of_other_formulas": [{"formula": "RuO2", "space_group": "P4_2/mnm", "share_of_atoms": 0.333, "formation_energy_eV_per_atom": -1.193, "structure_is_from": "the Materials Project"}, {"formula": "TlTe2O6", "space_group": "C2/m", "share_of_atoms": 0.333, "formation_energy_eV_per_atom": -1.019, "structure_is_by_analogy": true}, {"formula": "Tl2TeO6", "space_group": "P321", "share_of_atoms": 0.333, "formation_energy_eV_per_atom": -0.948, "structure_is_from": "the Materials Project"}], "energy_above_that_mixture_meV_per_atom": 24}, "notes_on_the_results": {"notes": ["DFT reaches this structure both by itself and after a learned potential has taken the relaxation's first steps. No distortion of lower symmetry was looked for, except any that an order of spins or orbitals brings, so the crystal may be unstable against one.", "Through its 6 O, Tl shares corners with 6 Ru and 6 Te. Through its 6 O, Ru shares edges with 3 Te, and corners with 6 Tl. Through its 6 O, Te shares edges with 3 Ru, and corners with 6 Tl.", "The magnetic order is undecided, since the states that were compared may fill their orbitals differently.", "Spin–orbit coupling changes the gap by at most a third, and on average narrows the direct gaps by under a third of the least one, so the bands are taken not to be inverted by it.", "Without a U, the gap in r²SCAN of a compound with moments on an open d shell can be several times too narrow."]}, "run_times": {"relaxation_and_ground_state": ["The learned potential PET-MAD, first guess at the structure, which DFT may not use (9 atoms): 15 s on 4 vCPUs (AMD EPYC).", "Our DFT code, r²SCAN single point, 19 runs: from 4 s (9 atoms, 150 k-points, light settings) to 23 s (9 atoms, 288 k-points, spin-polarised) on 4 vCPUs, summing to 4.0 min.", "Our DFT code, r²SCAN single point, 11 runs (spin-polarised): from 6 s (18 atoms, 96 k-points, light settings) to 47 s (36 atoms, 96 k-points, light settings) on 16 vCPUs, summing to 2.8 min.", "Our DFT code, r²SCAN relaxation, 18 runs (spin-polarised): from 6 s (9 atoms, 294 k-points, 2 steps) to 83 s (36 atoms, 300 k-points, 2 steps) on 16 vCPUs, summing to 8.7 min.", "Our DFT code, r²SCAN single point with band energies, 3 runs (18 atoms, spin-polarised): from 9 s (45 k-points, bands at 9 k-points) to 41 s (135 k-points, bands at 112 k-points) on 16 vCPUs, summing to 65 s.", "Our DFT code, r²SCAN+SOC single point with band energies, 2 runs (18 atoms, 45 k-points): 12 s (bands at 9 k-points) and 41 s (with a search for the band edges over many further k-points) on 16 vCPUs.", "Together these used 3.9 vCPU-hours."]}}